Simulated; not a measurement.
{"formula": "Dy4GaSbS9", "space_group": "Aea2", "property": "relaxed structure and ground state", "method": {"name": "SCAN", "program": "VASP 6.6.1", "in_general": "The crystal is relaxed with density functional theory in VASP, a plane-wave PAW code, using SCAN, a meta-GGA functional, with spin. DFT starts from a learned potential's guess (PET-MAD or PET-OMat) where that lies near the starting structure, and from the starting structure too where the guess goes far. A few collinear magnetic orders are tried wherever a moment survives, and the relaxation keeps the starting symmetry unless such an order lowers it. All this is at 0 K, for perfectly ordered crystals, without zero-point energy, spin–orbit coupling, a Hubbard U or long-range dispersion forces. VASP gives the energies, forces and stresses, and our own optimiser moves the atoms and the cell, with the stress corrected for the finite cutoff.", "caveats": ["Holding 4f in the core can leave false steps in formation energy against La and Lu, which keep it in the valence. We haven't measured them in SCAN. A frozen 4f shell overstates the lanthanides' contraction. In our r²SCAN tests against measured cells, insulators' volumes were typically 2% too large with Pr or Nd and 1 to 2% too small with Dy to Tm, against 0.5% too large with Y, La or Lu.", "Our PAW files hold the 4f electrons of Dy in the core, as those of a trivalent ion, so its 4f moments and levels are left out unless a method treats that shell by name."]}, "notes": ["Dy is calculated as trivalent, with its 4f electrons held in the core, so their moment and levels are left out.", "Holding 4f in the core can leave false steps in formation energy against La and Lu, which keep it in the valence. We haven't measured them in SCAN. A frozen 4f shell overstates the lanthanides' contraction. In our r²SCAN tests against measured cells, insulators' volumes were typically 2% too large with Pr or Nd and 1 to 2% too small with Dy to Tm, against 0.5% too large with Y, La or Lu."], "structure": {"cell": {"a": 13.452, "b": 13.788, "c": 14.049}, "sites": [["Dy", "8b", 0.0994, 0.1714, 0], ["Dy", "8b", 0.104, 0.1091, 0.4536], ["Dy", "8b", 0.187, 0.1654, 0.7194], ["Dy", "8b", 0.1885, 0.3902, 0.4921], ["Ga", "8b", 0.0899, 0.3941, 0.2269], ["Sb", "8b", 0.1139, 0.4192, 0.7629], ["S", "4a", 0, 0, 0.0081], ["S", "4a", 0, 0, 0.6334], ["S", "8b", 0.015, 0.1933, 0.8194], ["S", "8b", 0.0696, 0.2542, 0.5748], ["S", "8b", 0.0824, 0.0946, 0.257], ["S", "8b", 0.0993, 0.4091, 0.9369], ["S", "8b", 0.1889, 0.2999, 0.1322], ["S", "8b", 0.1963, 0.4863, 0.3162], ["S", "8b", 0.244, 0.2318, 0.3875], ["S", "8b", 0.2463, 0.0577, 0.0712]], "relaxed_in": "SCAN", "starting_structure": "a measured one from the Crystallography Open Database", "before_relaxation": {"space_group": "Aea2", "cell": {"a": 13.476, "b": 13.81, "c": 14.011}, "sites": [["Dy", "8b", 0.1007, 0.1714, 0], ["Dy", "8b", 0.1037, 0.1111, 0.448], ["Dy", "8b", 0.183, 0.1655, 0.717], ["Dy", "8b", 0.1869, 0.3905, 0.4901], ["Ga", "8b", 0.0917, 0.3945, 0.2268], ["Sb", "8b", 0.113, 0.4199, 0.7597], ["S", "4a", 0, 0, 0.0085], ["S", "4a", 0, 0, 0.6344], ["S", "8b", 0.0104, 0.1956, 0.8212], ["S", "8b", 0.0681, 0.2534, 0.5738], ["S", "8b", 0.0818, 0.0944, 0.2499], ["S", "8b", 0.0991, 0.4103, 0.9335], ["S", "8b", 0.1902, 0.301, 0.1311], ["S", "8b", 0.1966, 0.4888, 0.3156], ["S", "8b", 0.2453, 0.2338, 0.3845], ["S", "8b", 0.2485, 0.0574, 0.0693]]}}, "values": {"volume_Å3_per_atom": 21.71, "density_g_per_cm3": 5.76, "formation_energy_eV_per_atom": -1.771, "band_gap_eV": 2.57, "least_direct_gap_eV": 2.62, "magnetic_order_without_4f_moments": "none"}, "measured": ["Measured at an unlisted temperature: a = 13.476 Å, b = 13.810 Å and c = 14.011 Å (Chen et al., Journal of the American Chemical Society, 2011; COD 4105843). The relaxed volume is 0.1% smaller. In the measured cell, the relaxed fractional coordinates put every atom within 0.09 Å of its measured place."], "notes_on_the_results": {"notes": ["Relaxed Dy₄GaSbS₉: space group Aea2, 60 atoms in the primitive cell, 21.71 Å³ per atom, 5.76 g/cm³", "Neighbours: Dy1 has 7 S (6 at 2.71 to 2.84 and 1 at 3.40 Å) [2 more S at 3.77 to 3.86 Å]. Dy2 has 7 S (6 at 2.67 to 2.78 and 1 at 3.26 Å) [2 more S at 3.68 to 3.72 Å]. Dy3 has 8 S (6 at 2.70 to 2.85 and 2 at 3.29 to 3.60 Å). Dy4 has 7 S at 2.68 to 2.97 Å [1 more S at 3.84 Å]. Ga has 4 S (1 at 2.27, 2 at 2.29 and 1 at 2.31 Å) [GaS₄ tetrahedron, angles 106 to 113°]. Sb has 4 S (2 at 2.46, 1 at 2.65 and 1 at 2.82 Å) [SbS₄, all to one side, with angles of 80 to 159°]. S1 has 4 Dy (2 at 2.72 and 2 at 2.96 Å). S2 has 2 Ga at 2.31 Å (111° apart) and 4 Dy (2 at 3.26 and 2 at 3.60 Å). S3 has 1 Ga at 2.27 Å and 2 Dy at 2.73 and 2.80 Å. S4 and S9 have 4 Dy at 2.67 to 2.85 Å. S5 has 2 Sb at 2.46 and 2.65 Å and 2 Dy at 2.78 and 3.29 Å. S6 has 1 Sb at 2.46 Å and 4 Dy (3 at 2.76 to 2.97 and 1 at 3.40 Å). S7 has 1 Ga at 2.29 Å and 3 Dy (1 at 2.78, 1 at 2.84 and 1 at 2.85 Å). S8 has 1 Ga at 2.29 Å, 2 Dy at 2.81 and 2.82 Å and 1 Sb at 2.82 Å. S10 has 4 Dy (1 at 2.68, 1 at 2.70 and 2 at 2.71 Å). The shortest Dy–Sb distance is 3.69 Å, Sb–Sb 3.79 Å, Ga–Ga 3.79 Å, Dy–Ga 3.82 Å and Dy–Dy 3.97 Å.", "Formation energy: −1.771 eV per atom, from hcp Dy (space group P6_3/mmc, with weak ferromagnetic 5d moments in SCAN), α-Ga (space group Cmce), rhombohedral Sb (space group R-3m) and orthorhombic S₈ (space group Fddd).", "Magnetism: no moments survive from a start with parallel spins. Dy's 4f moment is left out, since its 4f electrons are held in the core.", "Band gap (SCAN): 2.57 eV, indirect, from a point near k = (0.33, 0, 0) to the zone-boundary point k = (0, 0, 1). The least direct gap is 2.62 eV, at a point near k = (0.33, 0, 0). Here k is in the reciprocal axes of the conventional cell."]}, "run_times": {"this_calculation": ["The learned potential PET-OMat, first guess at the structure, which DFT may not use (60 atoms): 9 s on 4 vCPUs (Intel Xeon).", "VASP, SCAN single point, 2 runs (60 atoms): 38 min (3×3×3 k-mesh) and 40 min (4 k-points, spin-polarised, light settings) on 16 vCPUs (Intel Xeon).", "The learned potential PET-OMat, finite-difference Hessian to precondition DFT's relaxation (60 atoms): 17 s on 4 vCPUs (Intel Xeon).", "VASP, SCAN relaxation (60 atoms, 4 k-points, 7 steps): 89 min on 32 vCPUs (AMD EPYC).", "VASP, SCAN single point with band energies (60 atoms, 8 k-points, bands at 79 k-points): 86 min on 32 vCPUs (Intel Xeon).", "Together these used 114 vCPU-hours."]}}